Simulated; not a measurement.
{"formula": "KS3", "space_group": "P2_1/c", "property": "orbital make-up of the electronic states", "method": {"name": "r²SCAN+rVV10, with Löwdin's projections of the states", "program": "our DFT code", "known_error": "In our tests on 61 crystals, our DFT code and VASP agreed within 0.05 eV on a centre and 1 point on a share nine times in ten, but another choice of orbitals often changes a share by 10 to 60% of itself, and typically moves a centre by 0.1 eV, or by 0.3 for an early metal's d and 0.7 for a metal's p."}, "notes": ["Our DFT code projects the states on free atoms' orbitals, made orthogonal by Löwdin's method, and our own script averages over energy, so counts and shares are approximate.", "A shell's centre is the mean energy of the middle 80% of its filled states, over all its element's atoms, and its marks are the means around their 10% and 90% points. Its count includes its share of the bonds, so a formally empty shell has one too.", "Energies are from the valence-band top, and states are counted down to −17 eV. A shell may have gaps between its marks, so its centre is a mean and needn't be a level. Weight in a distant band can pull a mark far out, and the centre too.", "The shares of the highest filled and the lowest empty state are means over any states that are degenerate with them. Those within 0.3 eV can differ, since a flatter band nearby can outweigh that state.", "The rest of the states lies in shells that aren't named, such as most elements' outer s, or in no orbital, as between the atoms. Most metals' empty p shells aren't projected on, so their neighbours' counts and shares take in part of that weight.", "The remaining notes are on the crystal's structure and ground state.", "The gap in r²SCAN+rVV10 is typically 20 to 30% too narrow, by our tests."], "values": {"filled_shells": {"K 3p": {"electrons_per_atom": 6.0, "centre_eV": -13.29, "lower_mark_eV": -13.4, "upper_mark_eV": -13.1}, "S 3p": {"electrons_per_atom": 4.3, "centre_eV": -3.3, "lower_mark_eV": -8.1, "upper_mark_eV": -0.6}}, "shares_within_0.3_eV_of_the_valence_band_top_percent": {"S 3p": 96, "the rest": 4}, "shares_within_0.3_eV_of_the_conduction_band_bottom_percent": {"S 3p": 79, "the rest": 21}, "shares_of_the_highest_filled_state_percent": {"S 3p": 96, "the rest": 4}, "shares_of_the_lowest_empty_state_percent": {"S 3p": 76, "the rest": 24}}, "structure": {"cell": {"a": 6.413, "b": 11.754, "c": 11.773, "beta": 106.44}, "sites": [["K", "4e", 0.2016, 0.1132, 0.4147], ["K", "4e", 0.2842, 0.6396, 0.4757], ["S", "4e", 0.0246, 0.0838, 0.838], ["S", "4e", 0.1121, 0.1816, 0.7168], ["S", "4e", 0.206, 0.1248, 0.0062], ["S", "4e", 0.2804, 0.6116, 0.0627], ["S", "4e", 0.431, 0.549, 0.2274], ["S", "4e", 0.4422, 0.1231, 0.7238]], "relaxed_in": "r²SCAN+rVV10", "starting_structure": "a calculated one from the Materials Project"}, "ground_state": {"method": "r²SCAN+rVV10", "program": "our DFT code", "energy_above_hull_meV_per_atom": 1, "magnetic_order": "none"}, "notes_on_the_results": {"notes": ["The highest energy at which K 3p holds most of the states is −13.10 eV, and the next band begins 0.20 eV above that."]}, "run_times": {"this_property": ["Our DFT code, r²SCAN+rVV10 single point with density of states (32 atoms, 36 k-points, 225-point k-mesh for the density of states): 89 s on 16 vCPUs (AMD EPYC)."]}}